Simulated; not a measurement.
{"material": "amorphous Al₀.₉Y₀.₁O₁.₅ on GaN", "family": "amorphous insulators on GaN and silicon carbide", "design": {"channel": "GaN", "host": "Al", "guest": "Y", "share": 0.1, "nitrogen": 0}, "what": "one periodic stack of amorphous Al₀.₉Y₀.₁O₁.₅ and GaN(0001), with two interfaces", "formula": "Al45Ga120Y5H18N120O84", "method": "Quenched from the melt with the learned potential PET-MAD, and partly relaxed in r²SCAN with the channel's inner planes held. The barriers use this stack's line-up, HSE06 edges for the channel, and dielectric-dependent PBE0 edges for the vibrating glass. The channel is two mirrored halves, whose backs are capped with hydrogen and face each other across a gap.", "check_against_measurements": {"summary": "Barriers for holes were compared with 18 photoemission values from three groups, mostly of simple oxides on GaN. A change of insulator within one group's values was 0.63 eV off, against 1.03 eV for predicting no change, but among the metal oxides alone it was hardly better than predicting no change. Barriers for electrons failed the same check (1.6 eV off, no better than no change), and oxynitrides, the interface's own dipole and the other properties are unchecked.", "properties": {"barrier for holes": {"bar": "missed, with an error in a change of 0.63 eV, where 0.5 was allowed and predicting no change gives 1.03", "least_change_taken_as_resolved": "0.65 eV"}}, "failed": {"barrier for electrons": "an error in a change of 1.63 eV, against a bar of 0.50 and 1.60 for predicting no change"}}, "known_limit": "Against 12 measured cases on GaN and SiC, ten of this method's conduction edges were within about 0.8 eV, as often high as low. MgO's was about 3 eV too low, and that of an oxide of Al and Ti 1.5 eV too high. So a change in the barrier for electrons between insulators was no better than predicting none.", "caveats": ["By our own rule, a cell is partly crystallised if its cations' strongest Bragg peak is over half a perfect crystal's. Glassy ones have 0.15 to 0.4 of it, and some lie between.", "The hybrid's gaps of these glasses can miss those of real films by about 2 eV either way. Silica's is 9.9 eV against a measured 8.9 (Afanas'ev and Stesmans, 2000), and MgO's barriers on GaN are 2.3 eV for holes and 0.1 for electrons, against a measured 1.2 and 2.8 (Supardan and colleagues, 2019)."], "against_photoemission": "This very pair wasn't compared. In the check's Al₂O₃ on GaN, the insulator's conduction edge over the channel's valence edge is 0.13 eV above the median of 3 series of measurements (whose values span 0.8 eV), and the barrier for holes is within 0.1 eV of the median of 2 series of measurements (whose values span 0.8 eV). This design may miss by another amount.", "quench_ps": 13.8, "partly_crystallised": false, "strongest_bragg_peak_of_the_cations": 0.315, "barriers_ev": {"electrons": 2.753, "holes": 1.144}, "r2scan_gap_at_one_k_point_ev": 2.029, "largest_force_left_ev_angstrom": 0.066, "structure_from_learned_potential": {"lattice_angstrom": [[9.567, 5.524, 0.0], [-9.567, 5.524, 0.0], [0.0, 0.0, 45.377]], "sites_fractional": [["Ga", 0.9991, 0.4971, 0.6182], ["Ga", 0.172, 0.8331, 0.6178], ["Ga", 0.9996, 0.9889, 0.6183], ["Ga", 0.1781, 0.3252, 0.6192], ["Ga", 0.3378, 0.6641, 0.6179], ["Ga", 0.3384, 0.1652, 0.6199], ["Ga", 0.506, 0.4994, 0.6155], ["Ga", 0.6699, 0.8303, 0.617], ["Ga", 0.5014, 0.9953, 0.6175], ["Ga", 0.6683, 0.3265, 0.6181], ["Ga", 0.8321, 0.6583, 0.6169], ["Ga", 0.848, 0.1716, 0.6186], ["N", 0.1692, 0.6635, 0.6053], ["N", 0.3383, 0.001, 0.6038], ["N", 0.1678, 0.1558, 0.6048], ["N", 0.3356, 0.4969, 0.6036], ["N", 0.5033, 0.8303, 0.6033], ["N", 0.5024, 0.329, 0.6042], ["N", 0.6725, 0.6674, 0.6026], ["N", 0.8368, 0.9993, 0.6047], ["N", 0.6738, 0.1619, 0.6053], ["N", 0.8326, 0.4933, 0.6032], ["N", 0.0003, 0.8246, 0.604], ["N", 0.0134, 0.3368, 0.6044], ["Ga", 0.167, 0.6662, 0.5615], ["Ga", 0.3339, 0.0006, 0.561], ["Ga", 0.167, 0.1653, 0.5614], ["Ga", 0.3327, 0.4995, 0.5609], ["Ga", 0.5003, 0.8329, 0.5607], ["Ga", 0.4999, 0.332, 0.561], ["Ga", 0.6677, 0.6672, 0.5601], ["Ga", 0.8339, 0.0002, 0.5612], ["Ga", 0.6678, 0.1659, 0.5614], ["Ga", 0.8332, 0.4991, 0.5606], ["Ga", 0.0, 0.8323, 0.561], ["Ga", 0.0024, 0.3342, 0.5613], ["N", 0.0, 0.5, 0.547], ["N", 0.1667, 0.8333, 0.547], ["N", 0.0, 0.0, 0.547], ["N", 0.1667, 0.3333, 0.547], ["N", 0.3333, 0.6667, 0.547], ["N", 0.3333, 0.1667, 0.547], ["N", 0.5, 0.5, 0.547], ["N", 0.6667, 0.8333, 0.547], ["N", 0.5, 0.0, 0.547], ["N", 0.6667, 0.3333, 0.547], ["N", 0.8333, 0.6667, 0.547], ["N", 0.8333, 0.1667, 0.547], ["Ga", 0.0, 0.5, 0.5039], ["Ga", 0.1667, 0.8333, 0.5039], ["Ga", 0.0, 0.0, 0.5039], ["Ga", 0.1667, 0.3333, 0.5039], ["Ga", 0.3333, 0.6667, 0.5039], ["Ga", 0.3333, 0.1667, 0.5039], ["Ga", 0.5, 0.5, 0.5039], ["Ga", 0.6667, 0.8333, 0.5039], ["Ga", 0.5, 0.0, 0.5039], ["Ga", 0.6667, 0.3333, 0.5039], ["Ga", 0.8333, 0.6667, 0.5039], ["Ga", 0.8333, 0.1667, 0.5039], ["N", 0.1667, 0.6667, 0.4897], ["N", 0.3333, 1.0, 0.4897], ["N", 0.1667, 0.1667, 0.4897], ["N", 0.3333, 0.5, 0.4897], ["N", 0.5, 0.8333, 0.4897], ["N", 0.5, 0.3333, 0.4897], ["N", 0.6667, 0.6667, 0.4897], ["N", 0.8333, 1.0, 0.4897], ["N", 0.6667, 0.1667, 0.4897], ["N", 0.8333, 0.5, 0.4897], ["N", 0.0, 0.8333, 0.4897], ["N", 1.0, 0.3333, 0.4897], ["Ga", 0.1667, 0.6667, 0.4466], ["Ga", 0.3333, 1.0, 0.4466], ["Ga", 0.1667, 0.1667, 0.4466], ["Ga", 0.3333, 0.5, 0.4466], ["Ga", 0.5, 0.8333, 0.4466], ["Ga", 0.5, 0.3333, 0.4466], ["Ga", 0.6667, 0.6667, 0.4466], ["Ga", 0.8333, 1.0, 0.4466], ["Ga", 0.6667, 0.1667, 0.4466], ["Ga", 0.8333, 0.5, 0.4466], ["Ga", 0.0, 0.8333, 0.4466], ["Ga", 1.0, 0.3333, 0.4466], ["N", 0.0, 0.5, 0.4325], ["N", 0.1667, 0.8333, 0.4325], ["N", 0.0, 0.0, 0.4325], ["N", 0.1667, 0.3333, 0.4325], ["N", 0.3333, 0.6667, 0.4325], ["N", 0.3333, 0.1667, 0.4325], ["N", 0.5, 0.5, 0.4325], ["N", 0.6667, 0.8333, 0.4325], ["N", 0.5, 0.0, 0.4325], ["N", 0.6667, 0.3333, 0.4325], ["N", 0.8333, 0.6667, 0.4325], ["N", 0.8333, 0.1667, 0.4325], ["Ga", 0.0, 0.5, 0.3894], ["Ga", 0.1667, 0.8333, 0.3894], ["Ga", 0.0, 0.0, 0.3894], ["Ga", 0.1667, 0.3333, 0.3894], ["Ga", 0.3333, 0.6667, 0.3894], ["Ga", 0.3333, 0.1667, 0.3894], ["Ga", 0.5, 0.5, 0.3894], ["Ga", 0.6667, 0.8333, 0.3894], ["Ga", 0.5, 0.0, 0.3894], ["Ga", 0.6667, 0.3333, 0.3894], ["Ga", 0.8333, 0.6667, 0.3894], ["Ga", 0.8333, 0.1667, 0.3894], ["N", 0.1667, 0.6667, 0.3753], ["N", 0.3333, 1.0, 0.3753], ["N", 0.1667, 0.1667, 0.3753], ["N", 0.3333, 0.5, 0.3753], ["N", 0.5, 0.8333, 0.3753], ["N", 0.5, 0.3333, 0.3753], ["N", 0.6667, 0.6667, 0.3753], ["N", 0.8333, 1.0, 0.3753], ["N", 0.6667, 0.1667, 0.3753], ["N", 0.8333, 0.5, 0.3753], ["N", 0.0, 0.8333, 0.3753], ["N", 1.0, 0.3333, 0.3753], ["H", 0.3333, 1.0, 0.3528], ["H", 0.1667, 0.1667, 0.3528], ["H", 0.3333, 0.5, 0.3528], ["H", 0.5, 0.8333, 0.3528], ["H", 0.6667, 0.6667, 0.3528], ["H", 0.6667, 0.1667, 0.3528], ["H", 0.8333, 0.5, 0.3528], ["H", 0.0, 0.8333, 0.3528], ["H", 1.0, 0.3333, 0.3528], ["Ga", 0.9909, 0.4992, 0.9979], ["Ga", 0.1663, 0.8388, 0.9959], ["Ga", 0.9995, 0.0041, 0.0022], ["Ga", 0.1713, 0.3399, 0.9988], ["Ga", 0.3337, 0.6656, 0.001], ["Ga", 0.3298, 0.1705, 0.998], ["Ga", 0.5014, 0.5035, 0.9993], ["Ga", 0.6672, 0.8367, 0.0035], ["Ga", 0.4937, 0.0007, 0.0006], ["Ga", 0.6603, 0.336, 0.0023], ["Ga", 0.8342, 0.6734, 0.0039], ["Ga", 0.8317, 0.1725, 0.002], ["N", 0.1627, 0.6684, 0.0106], ["N", 0.3278, 0.0024, 0.0131], ["N", 0.1645, 0.1708, 0.0137], ["N", 0.3337, 0.5016, 0.0151], ["N", 0.4981, 0.8358, 0.0152], ["N", 0.4933, 0.3337, 0.0147], ["N", 0.6665, 0.6704, 0.0153], ["N", 0.8341, 0.006, 0.0153], ["N", 0.6622, 0.1679, 0.0141], ["N", 0.8308, 0.5029, 0.0154], ["N", 0.0043, 0.8394, 0.0145], ["N", 0.0025, 0.3395, 0.0129], ["Ga", 0.1657, 0.6673, 0.0559], ["Ga", 0.3319, 0.0004, 0.0565], ["Ga", 0.1675, 0.1681, 0.0569], ["Ga", 0.3336, 0.4999, 0.0574], ["Ga", 0.4993, 0.8336, 0.0578], ["Ga", 0.4982, 0.3331, 0.0573], ["Ga", 0.6657, 0.6661, 0.058], ["Ga", 0.8339, 0.0009, 0.0582], ["Ga", 0.6656, 0.1664, 0.0575], ["Ga", 0.8335, 0.4999, 0.0579], ["Ga", 0.002, 0.8346, 0.0576], ["Ga", 0.0017, 0.3351, 0.0567], ["N", 0.0, 0.5, 0.0713], ["N", 0.1667, 0.8333, 0.0713], ["N", 0.0, 0.0, 0.0713], ["N", 0.1667, 0.3333, 0.0713], ["N", 0.3333, 0.6667, 0.0713], ["N", 0.3333, 0.1667, 0.0713], ["N", 0.5, 0.5, 0.0713], ["N", 0.6667, 0.8333, 0.0713], ["N", 0.5, 0.0, 0.0713], ["N", 0.6667, 0.3333, 0.0713], ["N", 0.8333, 0.6667, 0.0713], ["N", 0.8333, 0.1667, 0.0713], ["Ga", 0.0, 0.5, 0.1145], ["Ga", 0.1667, 0.8333, 0.1145], ["Ga", 0.0, 0.0, 0.1145], ["Ga", 0.1667, 0.3333, 0.1145], ["Ga", 0.3333, 0.6667, 0.1145], ["Ga", 0.3333, 0.1667, 0.1145], ["Ga", 0.5, 0.5, 0.1145], ["Ga", 0.6667, 0.8333, 0.1145], ["Ga", 0.5, 0.0, 0.1145], ["Ga", 0.6667, 0.3333, 0.1145], ["Ga", 0.8333, 0.6667, 0.1145], ["Ga", 0.8333, 0.1667, 0.1145], ["N", 0.1667, 0.6667, 0.1286], ["N", 0.3333, 1.0, 0.1286], ["N", 0.1667, 0.1667, 0.1286], ["N", 0.3333, 0.5, 0.1286], ["N", 0.5, 0.8333, 0.1286], ["N", 0.5, 0.3333, 0.1286], ["N", 0.6667, 0.6667, 0.1286], ["N", 0.8333, 1.0, 0.1286], ["N", 0.6667, 0.1667, 0.1286], ["N", 0.8333, 0.5, 0.1286], ["N", 0.0, 0.8333, 0.1286], ["N", 1.0, 0.3333, 0.1286], ["Ga", 0.1667, 0.6667, 0.1717], ["Ga", 0.3333, 1.0, 0.1717], ["Ga", 0.1667, 0.1667, 0.1717], ["Ga", 0.3333, 0.5, 0.1717], ["Ga", 0.5, 0.8333, 0.1717], ["Ga", 0.5, 0.3333, 0.1717], ["Ga", 0.6667, 0.6667, 0.1717], ["Ga", 0.8333, 1.0, 0.1717], ["Ga", 0.6667, 0.1667, 0.1717], ["Ga", 0.8333, 0.5, 0.1717], ["Ga", 0.0, 0.8333, 0.1717], ["Ga", 1.0, 0.3333, 0.1717], ["N", 0.0, 0.5, 0.1858], ["N", 0.1667, 0.8333, 0.1858], ["N", 0.0, 0.0, 0.1858], ["N", 0.1667, 0.3333, 0.1858], ["N", 0.3333, 0.6667, 0.1858], ["N", 0.3333, 0.1667, 0.1858], ["N", 0.5, 0.5, 0.1858], ["N", 0.6667, 0.8333, 0.1858], ["N", 0.5, 0.0, 0.1858], ["N", 0.6667, 0.3333, 0.1858], ["N", 0.8333, 0.6667, 0.1858], ["N", 0.8333, 0.1667, 0.1858], ["Ga", 0.0, 0.5, 0.2289], ["Ga", 0.1667, 0.8333, 0.2289], ["Ga", 0.0, 0.0, 0.2289], ["Ga", 0.1667, 0.3333, 0.2289], ["Ga", 0.3333, 0.6667, 0.2289], ["Ga", 0.3333, 0.1667, 0.2289], ["Ga", 0.5, 0.5, 0.2289], ["Ga", 0.6667, 0.8333, 0.2289], ["Ga", 0.5, 0.0, 0.2289], ["Ga", 0.6667, 0.3333, 0.2289], ["Ga", 0.8333, 0.6667, 0.2289], ["Ga", 0.8333, 0.1667, 0.2289], ["N", 0.1667, 0.6667, 0.243], ["N", 0.3333, 1.0, 0.243], ["N", 0.1667, 0.1667, 0.243], ["N", 0.3333, 0.5, 0.243], ["N", 0.5, 0.8333, 0.243], ["N", 0.5, 0.3333, 0.243], ["N", 0.6667, 0.6667, 0.243], ["N", 0.8333, 1.0, 0.243], ["N", 0.6667, 0.1667, 0.243], ["N", 0.8333, 0.5, 0.243], ["N", 0.0, 0.8333, 0.243], ["N", 1.0, 0.3333, 0.243], ["H", 0.3333, 1.0, 0.2655], ["H", 0.1667, 0.1667, 0.2655], ["H", 0.3333, 0.5, 0.2655], ["H", 0.5, 0.8333, 0.2655], ["H", 0.6667, 0.6667, 0.2655], ["H", 0.6667, 0.1667, 0.2655], ["H", 0.8333, 0.5, 0.2655], ["H", 0.0, 0.8333, 0.2655], ["H", 1.0, 0.3333, 0.2655], ["O", 0.3356, 0.6828, 0.7679], ["O", 0.2145, 0.3574, 0.9586], ["O", 0.9328, 0.328, 0.7138], ["O", 0.1267, 0.1981, 0.9025], ["O", 0.4805, 0.5796, 0.704], ["O", 0.0175, 0.0989, 0.8066], ["O", 0.8362, 0.0258, 0.9106], ["Al", 0.3255, 0.9693, 0.6803], ["Al", 0.5192, 0.7246, 0.8928], ["O", 0.4446, 0.8851, 0.8118], ["Al", 0.7175, 0.2285, 0.8707], ["O", 0.9719, 0.9859, 0.9601], ["Al", 0.5106, 0.835, 0.9501], ["O", 0.3044, 0.219, 0.8562], ["O", 0.4483, 0.4399, 0.762], ["O", 0.9244, 0.203, 0.6574], ["Al", 0.3673, 0.0995, 0.8617], ["O", 0.5805, 0.1654, 0.7945], ["O", 0.576, 0.6942, 0.7994], ["Al", 0.4647, 0.9006, 0.8509], ["Al", 0.1619, 0.5751, 0.7879], ["Al", 0.9465, 0.7067, 0.8191], ["Al", 0.9812, 0.2055, 0.7289], ["Al", 0.8214, 0.7471, 0.7414], ["O", 0.6579, 0.8188, 0.6588], ["Y", 0.0001, 0.7916, 0.6893], ["O", 0.172, 0.399, 0.8672], ["Al", 0.6961, 0.9384, 0.7329], ["O", 0.4477, 0.7374, 0.8592], ["O", 0.2007, 0.0095, 0.7031], ["O", 0.6662, 0.3139, 0.6588], ["O", 0.3657, 0.2928, 0.7151], ["O", 0.34, 0.9585, 0.7584], ["O", 0.8036, 0.6281, 0.6582], ["Al", 0.3113, 0.5564, 0.8532], ["Al", 0.8324, 0.0167, 0.9476], ["Al", 0.3701, 0.5108, 0.9411], ["Al", 0.7291, 0.1524, 0.7776], ["Al", 0.0442, 0.2428, 0.7863], ["O", 0.9755, 0.962, 0.6585], ["O", 0.7415, 0.518, 0.9126], ["O", 0.9215, 0.4663, 0.9587], ["Y", 0.8276, 0.8878, 0.8032], ["O", 0.5053, 0.8565, 0.9127], ["O", 0.1875, 0.4688, 0.6886], ["Al", 0.1641, 0.0691, 0.8046], ["Al", 0.9834, 0.8408, 0.9441], ["O", 0.8327, 0.941, 0.8522], ["Al", 0.6151, 0.5624, 0.7854], ["O", 0.3751, 0.3612, 0.915], ["O", 0.3746, 0.6669, 0.9612], ["O", 0.5188, 0.5249, 0.6551], ["O", 0.0754, 0.1698, 0.7002], ["Al", 0.0274, 0.2786, 0.8886], ["Al", 0.9093, 0.4226, 0.8058], ["Al", 0.9214, 0.4528, 0.7378], ["O", 0.6832, 0.5792, 0.7481], ["O", 0.8189, 0.3587, 0.7708], ["O", 0.6769, 0.8733, 0.9627], ["O", 0.3245, 0.0661, 0.8191], ["Al", 0.2264, 0.2303, 0.9354], ["O", 0.6574, 0.3607, 0.9625], ["O", 0.0423, 0.8863, 0.8113], ["O", 0.4822, 0.1001, 0.7042], ["Al", 0.4132, 0.0123, 0.7943], ["O", 0.6153, 0.0234, 0.7514], ["Al", 0.7992, 0.6549, 0.8876], ["O", 0.469, 0.9535, 0.6574], ["O", 0.8559, 0.6857, 0.9627], ["O", 0.8008, 0.6723, 0.7963], ["Al", 0.6565, 0.6624, 0.6769], ["O", 0.9511, 0.4707, 0.6583], ["Al", 0.5109, 0.8308, 0.6724], ["O", 0.5135, 0.5186, 0.9599], ["O", 0.0482, 0.3904, 0.8011], ["Al", 0.4594, 0.9659, 0.7292], ["Al", 0.926, 0.0653, 0.6783], ["Al", 0.4374, 0.7246, 0.7996], ["O", 0.8342, 0.1684, 0.9609], ["O", 0.0238, 0.6058, 0.8064], ["O", 0.4623, 0.9588, 0.9609], ["O", 0.2053, 0.093, 0.7644], ["O", 0.7851, 0.3473, 0.8337], ["O", 0.9026, 0.5545, 0.7091], ["Al", 0.7981, 0.5184, 0.9483], ["Al", 0.2366, 0.1865, 0.6886], ["O", 0.0119, 0.366, 0.9172], ["Al", 0.8375, 0.9014, 0.8888], ["O", 0.2548, 0.3201, 0.6568], ["O", 0.8245, 0.0485, 0.7086], ["O", 0.2801, 0.6008, 0.8184], ["O", 0.3148, 0.1672, 0.9577], ["Al", 0.7881, 0.0678, 0.8447], ["O", 0.3622, 0.1558, 0.662], ["O", 0.8748, 0.6617, 0.8547], ["O", 0.8818, 0.2209, 0.8652], ["O", 0.7709, 0.865, 0.7553], ["O", 0.3704, 0.1099, 0.9029], ["O", 0.0083, 0.821, 0.739], ["O", 0.3748, 0.6666, 0.6586], ["O", 0.4154, 0.4764, 0.8538], ["O", 0.3375, 0.9236, 0.8683], ["Al", 0.6146, 0.2928, 0.8216], ["O", 0.9318, 0.8228, 0.9068], ["O", 0.2645, 0.2781, 0.8003], ["O", 0.7191, 0.2598, 0.9097], ["O", 0.373, 0.5802, 0.9063], ["O", 0.1407, 0.2985, 0.7519], ["O", 0.6822, 0.7301, 0.8908], ["O", 0.5331, 0.8528, 0.7113], ["Al", 0.1862, 0.9573, 0.7418], ["Y", 0.3293, 0.9171, 0.9187], ["Al", 0.0095, 0.3717, 0.6786], ["Al", 0.2875, 0.3366, 0.8805], ["Al", 0.5223, 0.2544, 0.6855], ["Al", 0.3904, 0.3502, 0.8275], ["O", 0.8892, 0.1656, 0.7625], ["O", 0.7894, 0.7576, 0.703], ["Al", 0.3549, 0.4971, 0.673], ["Al", 0.2892, 0.2818, 0.7594], ["O", 0.6257, 0.4245, 0.7002], ["O", 0.5539, 0.23, 0.8583], ["Y", 0.5344, 0.3019, 0.922], ["O", 0.177, 0.8509, 0.6576], ["O", 0.5594, 0.4108, 0.8119], ["O", 0.2976, 0.8362, 0.7084], ["O", 0.0912, 0.5562, 0.7509], ["Al", 0.8613, 0.308, 0.9353], ["Al", 0.5264, 0.4686, 0.7262], ["O", 0.6294, 0.0407, 0.8608], ["Al", 0.7906, 0.4754, 0.6782], ["O", 0.1432, 0.8496, 0.954], ["O", 0.7522, 0.0587, 0.8077], ["Y", 0.2809, 0.6377, 0.7226]]}, "structure_after_r2scan": {"lattice_angstrom": [[9.567, 5.524, 0.0], [-9.567, 5.524, 0.0], [0.0, 0.0, 45.377]], "sites_fractional": [["Ga", 0.9971, 0.4957, 0.6183], ["Ga", 0.1704, 0.8321, 0.6181], ["Ga", 0.9988, 0.9891, 0.6183], ["Ga", 0.1766, 0.3251, 0.6185], ["Ga", 0.3367, 0.6628, 0.6185], ["Ga", 0.3362, 0.1626, 0.619], ["Ga", 0.504, 0.498, 0.6158], ["Ga", 0.6683, 0.8295, 0.6172], ["Ga", 0.4997, 0.994, 0.6177], ["Ga", 0.6656, 0.3261, 0.6184], ["Ga", 0.831, 0.6575, 0.6174], ["Ga", 0.8464, 0.1708, 0.6188], ["N", 0.1681, 0.6623, 0.6055], ["N", 0.3368, 0.9985, 0.6034], ["N", 0.1663, 0.1551, 0.6042], ["N", 0.3352, 0.497, 0.6034], ["N", 0.5017, 0.8291, 0.6034], ["N", 0.5004, 0.3281, 0.6039], ["N", 0.6712, 0.6665, 0.6029], ["N", 0.8354, 0.9985, 0.6047], ["N", 0.6723, 0.1616, 0.6055], ["N", 0.831, 0.4925, 0.6033], ["N", 0.9989, 0.8242, 0.604], ["N", 0.0115, 0.3357, 0.6043], ["Ga", 0.1669, 0.666, 0.5618], ["Ga", 0.3337, 0.0002, 0.561], ["Ga", 0.1668, 0.1651, 0.5613], ["Ga", 0.3329, 0.4998, 0.561], ["Ga", 0.5, 0.8327, 0.5609], ["Ga", 0.4998, 0.3321, 0.5611], ["Ga", 0.6676, 0.6671, 0.5605], ["Ga", 0.8336, 0.0001, 0.5614], ["Ga", 0.6676, 0.1659, 0.5618], ["Ga", 0.8329, 0.4991, 0.5609], ["Ga", 0.9998, 0.8321, 0.5612], ["Ga", 0.0022, 0.3342, 0.5614], ["N", 0.0, 0.5, 0.547], ["N", 0.1667, 0.8333, 0.547], ["N", 0.0, 0.0, 0.547], ["N", 0.1667, 0.3333, 0.547], ["N", 0.3333, 0.6667, 0.547], ["N", 0.3333, 0.1667, 0.547], ["N", 0.5, 0.5, 0.547], ["N", 0.6667, 0.8333, 0.547], ["N", 0.5, 0.0, 0.547], ["N", 0.6667, 0.3333, 0.547], ["N", 0.8333, 0.6667, 0.547], ["N", 0.8333, 0.1667, 0.547], ["Ga", 0.0, 0.5, 0.5039], ["Ga", 0.1667, 0.8333, 0.5039], ["Ga", 0.0, 0.0, 0.5039], ["Ga", 0.1667, 0.3333, 0.5039], ["Ga", 0.3333, 0.6667, 0.5039], ["Ga", 0.3333, 0.1667, 0.5039], ["Ga", 0.5, 0.5, 0.5039], ["Ga", 0.6667, 0.8333, 0.5039], ["Ga", 0.5, 0.0, 0.5039], ["Ga", 0.6667, 0.3333, 0.5039], ["Ga", 0.8333, 0.6667, 0.5039], ["Ga", 0.8333, 0.1667, 0.5039], ["N", 0.1667, 0.6667, 0.4897], ["N", 0.3333, 1.0, 0.4897], ["N", 0.1667, 0.1667, 0.4897], ["N", 0.3333, 0.5, 0.4897], ["N", 0.5, 0.8333, 0.4897], ["N", 0.5, 0.3333, 0.4897], ["N", 0.6667, 0.6667, 0.4897], ["N", 0.8333, 1.0, 0.4897], ["N", 0.6667, 0.1667, 0.4897], ["N", 0.8333, 0.5, 0.4897], ["N", 0.0, 0.8333, 0.4897], ["N", 1.0, 0.3333, 0.4897], ["Ga", 0.1667, 0.6667, 0.4466], ["Ga", 0.3333, 1.0, 0.4466], ["Ga", 0.1667, 0.1667, 0.4466], ["Ga", 0.3333, 0.5, 0.4466], ["Ga", 0.5, 0.8333, 0.4466], ["Ga", 0.5, 0.3333, 0.4466], ["Ga", 0.6667, 0.6667, 0.4466], ["Ga", 0.8333, 1.0, 0.4466], ["Ga", 0.6667, 0.1667, 0.4466], ["Ga", 0.8333, 0.5, 0.4466], ["Ga", 0.0, 0.8333, 0.4466], ["Ga", 1.0, 0.3333, 0.4466], ["N", 0.0, 0.5, 0.4325], ["N", 0.1667, 0.8333, 0.4325], ["N", 0.0, 0.0, 0.4325], ["N", 0.1667, 0.3333, 0.4325], ["N", 0.3333, 0.6667, 0.4325], ["N", 0.3333, 0.1667, 0.4325], ["N", 0.5, 0.5, 0.4325], ["N", 0.6667, 0.8333, 0.4325], ["N", 0.5, 0.0, 0.4325], ["N", 0.6667, 0.3333, 0.4325], ["N", 0.8333, 0.6667, 0.4325], ["N", 0.8333, 0.1667, 0.4325], ["Ga", 0.0, 0.5, 0.3894], ["Ga", 0.1667, 0.8333, 0.3894], ["Ga", 0.0, 0.0, 0.3894], ["Ga", 0.1667, 0.3333, 0.3894], ["Ga", 0.3333, 0.6667, 0.3894], ["Ga", 0.3333, 0.1667, 0.3894], ["Ga", 0.5, 0.5, 0.3894], ["Ga", 0.6667, 0.8333, 0.3894], ["Ga", 0.5, 0.0, 0.3894], ["Ga", 0.6667, 0.3333, 0.3894], ["Ga", 0.8333, 0.6667, 0.3894], ["Ga", 0.8333, 0.1667, 0.3894], ["N", 0.1667, 0.6667, 0.3753], ["N", 0.3333, 1.0, 0.3753], ["N", 0.1667, 0.1667, 0.3753], ["N", 0.3333, 0.5, 0.3753], ["N", 0.5, 0.8333, 0.3753], ["N", 0.5, 0.3333, 0.3753], ["N", 0.6667, 0.6667, 0.3753], ["N", 0.8333, 1.0, 0.3753], ["N", 0.6667, 0.1667, 0.3753], ["N", 0.8333, 0.5, 0.3753], ["N", 0.0, 0.8333, 0.3753], ["N", 1.0, 0.3333, 0.3753], ["H", 0.3333, 1.0, 0.3528], ["H", 0.1667, 0.1667, 0.3528], ["H", 0.3333, 0.5, 0.3528], ["H", 0.5, 0.8333, 0.3528], ["H", 0.6667, 0.6667, 0.3528], ["H", 0.6667, 0.1667, 0.3528], ["H", 0.8333, 0.5, 0.3528], ["H", 0.0, 0.8333, 0.3528], ["H", 1.0, 0.3333, 0.3528], ["Ga", 0.9892, 0.4994, 0.9978], ["Ga", 0.1656, 0.8393, 0.996], ["Ga", 0.9986, 0.0043, 0.0022], ["Ga", 0.1716, 0.341, 0.9991], ["Ga", 0.3325, 0.6662, 0.0008], ["Ga", 0.3285, 0.1704, 0.9983], ["Ga", 0.5012, 0.505, 0.9997], ["Ga", 0.666, 0.8371, 0.0033], ["Ga", 0.4926, 0.001, 0.0002], ["Ga", 0.6585, 0.3361, 0.0019], ["Ga", 0.8336, 0.6739, 0.0037], ["Ga", 0.8317, 0.1733, 0.0018], ["N", 0.1614, 0.6686, 0.0108], ["N", 0.3274, 0.0024, 0.0133], ["N", 0.1633, 0.1713, 0.014], ["N", 0.3333, 0.5031, 0.0153], ["N", 0.4972, 0.8364, 0.0151], ["N", 0.4924, 0.3343, 0.0149], ["N", 0.6672, 0.6721, 0.0156], ["N", 0.8332, 0.0065, 0.0154], ["N", 0.6617, 0.1686, 0.0138], ["N", 0.8292, 0.503, 0.0153], ["N", 0.0038, 0.8398, 0.0146], ["N", 0.0021, 0.3405, 0.013], ["Ga", 0.1655, 0.6672, 0.0557], ["Ga", 0.3318, 0.0003, 0.0564], ["Ga", 0.1672, 0.1681, 0.0569], ["Ga", 0.3335, 0.5001, 0.0574], ["Ga", 0.4991, 0.8336, 0.0577], ["Ga", 0.4981, 0.3332, 0.0572], ["Ga", 0.6659, 0.6665, 0.058], ["Ga", 0.8337, 0.001, 0.058], ["Ga", 0.6653, 0.1665, 0.0572], ["Ga", 0.8332, 0.4999, 0.0577], ["Ga", 0.0019, 0.8346, 0.0575], ["Ga", 0.0017, 0.3353, 0.0566], ["N", 0.0, 0.5, 0.0713], ["N", 0.1667, 0.8333, 0.0713], ["N", 0.0, 0.0, 0.0713], ["N", 0.1667, 0.3333, 0.0713], ["N", 0.3333, 0.6667, 0.0713], ["N", 0.3333, 0.1667, 0.0713], ["N", 0.5, 0.5, 0.0713], ["N", 0.6667, 0.8333, 0.0713], ["N", 0.5, 0.0, 0.0713], ["N", 0.6667, 0.3333, 0.0713], ["N", 0.8333, 0.6667, 0.0713], ["N", 0.8333, 0.1667, 0.0713], ["Ga", 0.0, 0.5, 0.1145], ["Ga", 0.1667, 0.8333, 0.1145], ["Ga", 0.0, 0.0, 0.1145], ["Ga", 0.1667, 0.3333, 0.1145], ["Ga", 0.3333, 0.6667, 0.1145], ["Ga", 0.3333, 0.1667, 0.1145], ["Ga", 0.5, 0.5, 0.1145], ["Ga", 0.6667, 0.8333, 0.1145], ["Ga", 0.5, 0.0, 0.1145], ["Ga", 0.6667, 0.3333, 0.1145], ["Ga", 0.8333, 0.6667, 0.1145], ["Ga", 0.8333, 0.1667, 0.1145], ["N", 0.1667, 0.6667, 0.1286], ["N", 0.3333, 1.0, 0.1286], ["N", 0.1667, 0.1667, 0.1286], ["N", 0.3333, 0.5, 0.1286], ["N", 0.5, 0.8333, 0.1286], ["N", 0.5, 0.3333, 0.1286], ["N", 0.6667, 0.6667, 0.1286], ["N", 0.8333, 1.0, 0.1286], ["N", 0.6667, 0.1667, 0.1286], ["N", 0.8333, 0.5, 0.1286], ["N", 0.0, 0.8333, 0.1286], ["N", 1.0, 0.3333, 0.1286], ["Ga", 0.1667, 0.6667, 0.1717], ["Ga", 0.3333, 1.0, 0.1717], ["Ga", 0.1667, 0.1667, 0.1717], ["Ga", 0.3333, 0.5, 0.1717], ["Ga", 0.5, 0.8333, 0.1717], ["Ga", 0.5, 0.3333, 0.1717], ["Ga", 0.6667, 0.6667, 0.1717], ["Ga", 0.8333, 1.0, 0.1717], ["Ga", 0.6667, 0.1667, 0.1717], ["Ga", 0.8333, 0.5, 0.1717], ["Ga", 0.0, 0.8333, 0.1717], ["Ga", 1.0, 0.3333, 0.1717], ["N", 0.0, 0.5, 0.1858], ["N", 0.1667, 0.8333, 0.1858], ["N", 0.0, 0.0, 0.1858], ["N", 0.1667, 0.3333, 0.1858], ["N", 0.3333, 0.6667, 0.1858], ["N", 0.3333, 0.1667, 0.1858], ["N", 0.5, 0.5, 0.1858], ["N", 0.6667, 0.8333, 0.1858], ["N", 0.5, 0.0, 0.1858], ["N", 0.6667, 0.3333, 0.1858], ["N", 0.8333, 0.6667, 0.1858], ["N", 0.8333, 0.1667, 0.1858], ["Ga", 0.0, 0.5, 0.2289], ["Ga", 0.1667, 0.8333, 0.2289], ["Ga", 0.0, 0.0, 0.2289], ["Ga", 0.1667, 0.3333, 0.2289], ["Ga", 0.3333, 0.6667, 0.2289], ["Ga", 0.3333, 0.1667, 0.2289], ["Ga", 0.5, 0.5, 0.2289], ["Ga", 0.6667, 0.8333, 0.2289], ["Ga", 0.5, 0.0, 0.2289], ["Ga", 0.6667, 0.3333, 0.2289], ["Ga", 0.8333, 0.6667, 0.2289], ["Ga", 0.8333, 0.1667, 0.2289], ["N", 0.1667, 0.6667, 0.243], ["N", 0.3333, 1.0, 0.243], ["N", 0.1667, 0.1667, 0.243], ["N", 0.3333, 0.5, 0.243], ["N", 0.5, 0.8333, 0.243], ["N", 0.5, 0.3333, 0.243], ["N", 0.6667, 0.6667, 0.243], ["N", 0.8333, 1.0, 0.243], ["N", 0.6667, 0.1667, 0.243], ["N", 0.8333, 0.5, 0.243], ["N", 0.0, 0.8333, 0.243], ["N", 1.0, 0.3333, 0.243], ["H", 0.3333, 1.0, 0.2655], ["H", 0.1667, 0.1667, 0.2655], ["H", 0.3333, 0.5, 0.2655], ["H", 0.5, 0.8333, 0.2655], ["H", 0.6667, 0.6667, 0.2655], ["H", 0.6667, 0.1667, 0.2655], ["H", 0.8333, 0.5, 0.2655], ["H", 0.0, 0.8333, 0.2655], ["H", 1.0, 0.3333, 0.2655], ["O", 0.3315, 0.6823, 0.7676], ["O", 0.2179, 0.3598, 0.9592], ["O", 0.9306, 0.3276, 0.7137], ["O", 0.1297, 0.2067, 0.9035], ["O", 0.4879, 0.5852, 0.7041], ["O", 0.0127, 0.096, 0.8058], ["O", 0.8347, 0.0244, 0.9107], ["Al", 0.3251, 0.9732, 0.6797], ["Al", 0.518, 0.7225, 0.8925], ["O", 0.4423, 0.8853, 0.8118], ["Al", 0.7187, 0.2289, 0.871], ["O", 0.9681, 0.9837, 0.9605], ["Al", 0.5086, 0.8359, 0.9498], ["O", 0.3094, 0.2244, 0.8589], ["O", 0.4425, 0.424, 0.7605], ["O", 0.9212, 0.201, 0.6575], ["Al", 0.3637, 0.0975, 0.8626], ["O", 0.5748, 0.1649, 0.7953], ["O", 0.5686, 0.6889, 0.7995], ["Al", 0.465, 0.9013, 0.8509], ["Al", 0.1577, 0.573, 0.7878], ["Al", 0.9454, 0.7066, 0.8201], ["Al", 0.9777, 0.2044, 0.7288], ["Al", 0.8176, 0.7522, 0.7408], ["O", 0.6561, 0.8192, 0.6589], ["Y", 0.0006, 0.7919, 0.6897], ["O", 0.1746, 0.4031, 0.8673], ["Al", 0.6922, 0.942, 0.7334], ["O", 0.4475, 0.7378, 0.859], ["O", 0.1988, 0.0138, 0.7035], ["O", 0.6569, 0.3192, 0.6588], ["O", 0.3828, 0.3064, 0.7051], ["O", 0.3355, 0.9605, 0.7586], ["O", 0.8042, 0.6293, 0.6584], ["Al", 0.3118, 0.5577, 0.8523], ["Al", 0.8311, 0.0165, 0.9475], ["Al", 0.3729, 0.5134, 0.9417], ["Al", 0.7216, 0.1541, 0.7776], ["Al", 0.0206, 0.2339, 0.7865], ["O", 0.9798, 0.967, 0.6586], ["O", 0.7389, 0.5161, 0.9124], ["O", 0.9152, 0.4642, 0.959], ["Y", 0.8226, 0.8837, 0.8036], ["O", 0.5025, 0.854, 0.9124], ["O", 0.1877, 0.4666, 0.6895], ["Al", 0.1596, 0.0674, 0.8059], ["Al", 0.9812, 0.8402, 0.9443], ["O", 0.8327, 0.9428, 0.8522], ["Al", 0.6144, 0.5617, 0.7863], ["O", 0.3805, 0.3625, 0.9166], ["O", 0.3713, 0.669, 0.961], ["O", 0.5185, 0.5226, 0.6553], ["O", 0.0745, 0.1728, 0.7002], ["Al", 0.0307, 0.2859, 0.8887], ["Al", 0.9038, 0.4246, 0.8056], ["Al", 0.9183, 0.4526, 0.7375], ["O", 0.6801, 0.5856, 0.7491], ["O", 0.8132, 0.3595, 0.7707], ["O", 0.6747, 0.8757, 0.9628], ["O", 0.3207, 0.0655, 0.8204], ["Al", 0.2291, 0.232, 0.936], ["O", 0.6498, 0.3603, 0.9622], ["O", 0.0393, 0.8857, 0.8122], ["O", 0.478, 0.1037, 0.7037], ["Al", 0.4078, 0.0118, 0.7946], ["O", 0.6082, 0.0247, 0.7517], ["Al", 0.799, 0.6552, 0.888], ["O", 0.4657, 0.9505, 0.6574], ["O", 0.8534, 0.6848, 0.9626], ["O", 0.7957, 0.6686, 0.7987], ["Al", 0.6546, 0.663, 0.6773], ["O", 0.9481, 0.466, 0.6582], ["Al", 0.508, 0.829, 0.6729], ["O", 0.5183, 0.5318, 0.9609], ["O", 0.0395, 0.3877, 0.8012], ["Al", 0.4548, 0.9699, 0.729], ["Al", 0.9234, 0.0642, 0.6786], ["Al", 0.4332, 0.7242, 0.7991], ["O", 0.8383, 0.1707, 0.9608], ["O", 0.0216, 0.6067, 0.8066], ["O", 0.4603, 0.9597, 0.9605], ["O", 0.2066, 0.0972, 0.7658], ["O", 0.7821, 0.3479, 0.8341], ["O", 0.9091, 0.5592, 0.7087], ["Al", 0.7919, 0.5167, 0.9483], ["Al", 0.2308, 0.1837, 0.6861], ["O", 0.0152, 0.3743, 0.9171], ["Al", 0.8365, 0.9015, 0.8887], ["O", 0.2487, 0.3191, 0.6557], ["O", 0.822, 0.0471, 0.7088], ["O", 0.2767, 0.5991, 0.8179], ["O", 0.3095, 0.163, 0.9585], ["Al", 0.7906, 0.0713, 0.8447], ["O", 0.3533, 0.1459, 0.6602], ["O", 0.88, 0.663, 0.856], ["O", 0.8831, 0.2229, 0.8657], ["O", 0.7657, 0.8669, 0.7558], ["O", 0.3627, 0.1027, 0.9039], ["O", 0.0052, 0.827, 0.7395], ["O", 0.3738, 0.6632, 0.659], ["O", 0.4193, 0.4818, 0.855], ["O", 0.3369, 0.9221, 0.8684], ["Al", 0.6108, 0.2912, 0.8226], ["O", 0.9311, 0.8236, 0.9071], ["O", 0.2622, 0.2778, 0.8042], ["O", 0.7206, 0.2581, 0.91], ["O", 0.3744, 0.5773, 0.9066], ["O", 0.1316, 0.2921, 0.7538], ["O", 0.682, 0.73, 0.8905], ["O", 0.5301, 0.8553, 0.7115], ["Al", 0.1835, 0.9631, 0.7421], ["Y", 0.3216, 0.9088, 0.9184], ["Al", 0.0098, 0.3703, 0.6788], ["Al", 0.2921, 0.3458, 0.8822], ["Al", 0.5119, 0.2635, 0.6866], ["Al", 0.3925, 0.3516, 0.8299], ["O", 0.8771, 0.163, 0.7612], ["O", 0.7898, 0.7605, 0.7027], ["Al", 0.3554, 0.4904, 0.6745], ["Al", 0.278, 0.2825, 0.7654], ["O", 0.6379, 0.4283, 0.7026], ["O", 0.5526, 0.2289, 0.8598], ["Y", 0.5352, 0.2945, 0.9205], ["O", 0.1743, 0.8497, 0.6576], ["O", 0.5565, 0.4094, 0.8127], ["O", 0.2943, 0.8393, 0.7081], ["O", 0.087, 0.5527, 0.7511], ["Al", 0.8643, 0.3098, 0.9352], ["Al", 0.5293, 0.4698, 0.726], ["O", 0.6305, 0.0414, 0.8606], ["Al", 0.7902, 0.4754, 0.6787], ["O", 0.1398, 0.8465, 0.9543], ["O", 0.7566, 0.0683, 0.8078], ["Y", 0.2755, 0.6412, 0.7222]]}, "definitions": "The barrier for holes is the channel's valence edge less the insulator's, and that for electrons is the insulator's conduction edge less the channel's. By our own rule, the glass's valence edge passes over one filled level for every 20 anions, which in oxides usually puts it 0.2 to 0.7 eV under the highest, and with nitrogen can put it further. Its conduction edge passes over up to as many empty levels that are spread over fewer than ten atoms.", "run_times": ["r²SCAN and HSE06 on the channel's crystal (4 atoms): 11 s on 16 vCPUs (Intel Xeon).", "melt, quench and vibrations of the glass with PET-MAD, 6 runs (120 atoms): 1,290 to 1,602 s each on 4 vCPUs (Intel Xeon).", "r²SCAN relaxation of the glass in the DFT code, 6 runs (120 atoms): 128 to 296 s each on 16 vCPUs (AMD EPYC, Intel Xeon).", "levels of the glass in the DFT code, once with HSE06 and twice with dielectric-dependent PBE0, 6 runs (120 atoms): 147 to 430 s each on 16 vCPUs (AMD EPYC, Intel Xeon).", "melt and quench of the insulator on the channel with PET-MAD, 10 runs (302 atoms): 955 to 2,778 s each on 16 vCPUs (AMD EPYC, Intel Xeon).", "r²SCAN relaxation of the stack in the DFT code, 10 runs (392 atoms): 277 to 527 s each on 16 vCPUs (AMD EPYC, Intel Xeon)."]}